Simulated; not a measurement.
{"formula": "MoCr2B4", "space_group": "Immm", "property": "optical response and colour of a metal", "method": {"name": "r²SCAN", "program": "dft", "known_error": "In our tests on 21 metals, its reflectance near 633 nm missed the measured one by 4 percentage points in the median, but by 19 to 28 in copper, TiN and AuAl₂, and in an earlier test by 38 in VN."}, "notes": ["The spectrum is that of independent particles, without local fields or spin–orbit coupling. The free electrons' damping isn't calculated, but taken as 0.1 eV. The transitions between bands are smeared by 0.1 eV, and their lifetimes, which would smooth peaks and dips, are left out.", "A reflectance is a flat surface's at normal incidence, and the colour is that of its mirror reflection in daylight. They and ε are means over polarisations. The film is free-standing and has that mean ε, and the sunlight is AM1.5G. The sphere is far smaller than the wavelength, and a value for a range is a mean over photon energy.", "These are the figures of the magnetic order that is given, and can change much with that order. The plasma energy and colour can be far off if the moments are false. Its magnetic order, with its orbitals, has less symmetry than the structure, and so adds to any difference between polarisations. Domains, or warmth, would average that part out.", "The lowest plasmon is taken as the first energy at which ε₁ rises through zero with an ε₂ under 2, or under 5 if that zero is sharp. The strongest peak of energy loss can lie far higher. Over 8 eV ε₁ often grazes zero, so the plasmon can be many eV wide, and another zero could have counted. Its energy hasn't been tested against measurement.", "The remaining notes are on the crystal's structure and ground state.", "r²SCAN puts the magnetic metals Cr, Fe and Co too low in energy beside many of their compounds, so one that has been made can seem unstable, most of all where that element is among its competing phases.", "r²SCAN can give a metal moments that are too large, or that the real one lacks, and can choose the wrong order."], "values": {"unscreened_plasma_energy_of_free_electrons_eV": 2.71, "polarisation_of_plasmon_and_onset": "along b", "lowest_plasmon_eV": 23.51, "interband_onset_eV": null, "reflectance_percent": {"450 nm": 47, "550 nm": 55, "633 nm": 60, "650 nm": 61}, "permittivity_at_633_nm": {"ε1": -4.6, "ε2": 23}, "interband_ε2": {"0.5 eV": 88, "0.75 eV": 62, "1 eV": 46, "1.25 eV": 48, "1.5 eV": 37, "2 eV": 22, "3 eV": 16, "5 eV": 11}, "plasmonic_quality_−ε1/ε2_at_633_nm": 0.2, "colour_CIELAB": {"L*": 79, "a*": 2, "b*": 7, "C*": 7}, "sunlight_absorbed_by_an_opaque_piece_percent": 40, "daylight_through_a_10_nm_film_percent": 23, "width_of_hyperbolic_range_eV": null, "absorption_of_a_small_sphere_in_water_um2_per_um3": {"400 to 700 nm": 14, "700 to 1350 nm": 3.6}, "mean_interband_ε2_from_800_to_2500_nm": 53}, "structure": {"cell": {"a": 2.974, "b": 3.147, "c": 13.049}, "sites": [["Mo", "2a", 0, 0, 0], ["Cr", "4j", 0.5, 0, 0.1857], ["B", "4i", 0, 0, 0.4294], ["B", "4j", 0.5, 0, 0.3557]], "relaxed_in": "r²SCAN", "starting_structure": "a calculated one from the Alexandria database"}, "ground_state": {"method": "r²SCAN", "program": "dft", "energy_above_hull_meV_per_atom": 22, "magnetic_order": "antiferromagnetic"}, "notes_on_the_results": {"notes": ["The free electrons' plasma energy is 2.71 eV (2.6 along a, 2.9 along b and 2.6 along c). The plasmon is given for light polarised along b, where the crystal conducts best. That polarisation's ε₁ first rises through zero at 0.28 eV, but with an ε₂ of 173 that is too damped to count as a plasmon. The lowest zero that is sharp, or has little loss, is the plasmon at 23.51 eV.", "For light polarised along b, the ε₂ of the transitions between bands is already over 1 at 0.3 eV, the lowest energy that is looked at, so no onset is given. A clear window, in which it stays under 1 just above the plasmon, is looked for only where the plasmon lies under 5 eV.", "At 633 nm, depending on the polarisation, the reflectance runs from 58 to 62%, a contrast of 5 points by the unrounded values.", "The absorption of a small sphere of it in water has no strong, clear peak between 0.5 and 5 eV, but rises to 38 μm² per μm³ by 5 eV. The sphere's plasmon needs ε₁ near −3.5 and a small ε₂.", "From 5.61 eV to 7.19 eV, ε₁ is negative for one polarisation and positive for another, and that is the widest of several such stretches. But to count as hyperbolic it has to be larger in size than ε₂ in both, and no such range is 0.05 eV wide. Within that stretch it comes nearest at 6.56 eV, where ε is 1.1 + 8.6i along a, −0.14 + 8.8i along b and −1.2 + 7.5i along c.", "The order of its spins splits polarisations that the structure makes alike, so its contrast between polarisations and any hyperbolic range may owe something to that order, and aren't given as values."]}, "run_times": {"this_property": ["r²SCAN single point with independent-particle optics (14 atoms, 800 k-points, 130 bands, k·p interpolation between the k-points, spin-polarised): 77 s on 16 vCPUs (AMD EPYC)."]}}